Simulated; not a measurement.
{"formula": "Sc5Mg2Rh2Cu", "space_group": "P4/mbm", "property": "plasma frequency and Fermi velocity", "method": {"name": "r²SCAN", "program": "The DFT code and BoltzTraP2 26.3.1", "known_error": "In our tests on 28 metals, its plasma frequencies missed the measured ones by 13% in the median and were mostly too high, most of all in the magnets Fe and FeSn, at 1.7 and 2.6 times the measured."}, "notes": ["BoltzTraP2 interpolated the bands from 2385 irreducible k-points. The sums over the Fermi surface are at 300 K, without spin–orbit coupling. The plasma frequency is Drude's, unscreened. All electrons are taken to have one mean free path λ, which isn't calculated. Correlations that make electrons heavier are left out."], "structure": {"cell": {"a": 11.027, "c": 3.346}, "sites": [["Sc", "2c", 0, 0.5, 0.5], ["Sc", "8j", 0.067, 0.1975, 0.5], ["Mg", "4g", 0.1768, 0.6768, 0], ["Rh", "4g", 0.3678, 0.8678, 0], ["Cu", "2a", 0, 0, 0]], "relaxed_in": "r²SCAN", "starting_structure": "a calculated one from the Alexandria database"}, "values": {"plasma_frequency_eV": 2.79, "rms_fermi_velocity_1e5_m_per_s": 2.81, "resistivity_times_mean_free_path_1e-16_ohm_m2": 20.0, "lowest_plasma_frequency_eV": 2.24, "highest_plasma_frequency_eV": 3.64, "resistivity_times_mean_free_path_along_best_axis_1e-16_ohm_m2": 13.3, "resistivity_times_mean_free_path_along_worst_axis_1e-16_ohm_m2": 26.7}, "ground_state": {"method": "r²SCAN", "program": "dft", "energy_above_hull_meV_per_atom": 54, "magnetic_order": "none"}, "notes_on_the_results": {"notes": ["The plasma frequency is 2.24 eV in the ab plane and 3.64 along c, with a root mean square of 2.79. On their own k-mesh, these sums have 0.76 states per eV and atom at the Fermi level.", "The resistivity times λ is 26.7 × 10⁻¹⁶ Ω m² in the ab plane and 13.3 along c, with a harmonic mean of 20.0."]}, "run_times": {"this_property": ["r²SCAN single point with band energies, 15 runs (20 atoms, 108 k-points): from 18 s (bands at 33 k-points) to 3.0 min (bands at 320 k-points) on 16 vCPUs (Intel Xeon), summing to 19 min.", "BoltzTraP2, band interpolation and Boltzmann transport, 6 runs (20 atoms, 14 bands): from 4 s (66 irreducible k-points) to 64 s (2,385 irreducible k-points) on 4 vCPUs (Intel Xeon), summing to 95 s.", "Together these used 5.1 vCPU-hours."]}}